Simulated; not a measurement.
{"formula": "LaWN3", "space_group": "R3c", "property": "effective masses", "method": {"name": "r²SCAN without spin–orbit coupling or phonons, as the bare bands' conductivity masses, averaged over each edge's carriers at 300 K", "program": "The DFT code and BoltzTraP2 26.3.1", "known_error": "In our tests against HSE06 with spin–orbit coupling, r²SCAN's mean masses were 8% off for the electrons of 12 semiconductors and 13% off for the holes of nine, which were mostly too light."}, "notes": ["A carrier's mass is the harmonic mean over directions.", "The distance to the next band is the least at one k-point, among the states within 0.1 eV of the edge.", "Spin–orbit coupling on its heavy atoms can change the masses markedly.", "Coordinates of k are in the reciprocal axes of the conventional cell.", "The remaining notes are on the crystal's structure and ground state.", "The gap in r²SCAN is typically 20 to 30% too narrow, by our tests."], "values": {"electron_mass_mₑ": 1.1, "electron_masses_by_direction_mₑ": {"in the ab plane": 1.1, "along c": 0.96}, "electron_density_of_states_mass_mₑ": 3.1, "effective_density_of_conduction_states_at_300_K_per_cm3": 1.4e+20, "conduction_bottom_at": "near k = (0, 0.15, 0.17)", "distance_to_the_next_conduction_band_eV": 0.0, "hole_mass_mₑ": 1.4, "hole_masses_by_direction_mₑ": {"in the ab plane": 1.4, "along c": 1.4}, "hole_density_of_states_mass_mₑ": 3.2, "effective_density_of_valence_states_at_300_K_per_cm3": 1.5e+20, "valence_top_at": "zone-boundary point k = (0, 0.5, 1)", "distance_to_the_next_valence_band_eV": 0.63}, "structure": {"cell": {"a": 5.681, "c": 13.925}, "sites": [["La", "6a", 0, 0, 0], ["W", "6a", 0, 0, 0.2479], ["N", "18b", 0.0006, 0.4511, 0.0186]], "relaxed_in": "r²SCAN", "starting_structure": "a calculated one from the Materials Project"}, "ground_state": {"method": "r²SCAN", "program": "dft", "energy_above_hull_meV_per_atom": 0, "magnetic_order": "none"}, "run_times": {"this_property": ["r²SCAN single point with band energies, 2 runs (10 atoms, 4×4×4 k-mesh): 12 s (bands at 49 k-points) and 16 s (bands at 133 k-points) on 4 vCPUs (AMD EPYC).", "r²SCAN single point with band energies, 4 runs (10 atoms, 4×4×4 k-mesh): from 13 s (bands at 278 k-points) to 15 s (bands at 320 k-points) on 16 vCPUs (AMD EPYC), summing to 58 s.", "BoltzTraP2, band interpolation and Boltzmann transport (10 atoms, 5 bands, 676 irreducible k-points): 39 s on 4 vCPUs (AMD EPYC).", "Together these used 20 vCPU-minutes."]}}